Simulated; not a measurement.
{"formula": "Ca2CuZn2P3", "space_group": "P6_3/mmc", "property": "vacancy", "of": {"defect": "P vacancy", "site": ["P", "4f", "1/3", "2/3", 0.0749], "charge": 0}, "method": {"name": "r²SCAN supercell, relaxed in a fixed cell", "program": "dft", "known_error": "In 25 pure metals the vacancy's energy was 0.3 eV from the measured one on average and up to 1.1 eV off, and five vacancies other than O's in compounds with a gap were 0.2 to 1.1 eV too low; no alloy or metallic compound was checked, and of magnetic compounds only two oxides, whose O vacancies were 0.3 and 0.9 eV too high."}, "notes": ["It is in a supercell of 112 atoms that repeats every 10.6 Å.", "In the compound the chemical potential of P is at most its element's, and wherever it is lower, the vacancy costs less by as much.", "Only the neutral defect was calculated, though in a crystal with a gap a charged one may cost less.", "An element's sites are numbered in the order in which the structure lists them."], "caution": "The crystal's structure or ground state is in some doubt; see the notes after the results.", "structure": {"cell": {"a": 4.015, "c": 21.465}, "sites": [["Ca", "4e", 0, 0, 0.1586], ["Cu", "2c", "1/3", "2/3", 0.25], ["Zn", "4f", "1/3", "2/3", 0.5424], ["P", "2d", "1/3", "2/3", 0.75], ["P", "4f", "1/3", "2/3", 0.0749]], "relaxed_in": "r²SCAN", "starting_structure": "a measured one from the Crystallography Open Database"}, "values": {"formation_energy_with_its_atom_put_in_its_element_eV": 3.45, "the_same_with_no_atom_moved_eV": 3.64, "element_as": "black P (space group Cmce; measured enthalpies usually start from red P or else from white P, which lies higher)", "change_of_net_moment_muB": 1.0}, "ground_state": {"method": "r²SCAN", "program": "dft", "energy_above_hull_meV_per_atom": 0, "magnetic_order": "none"}, "notes_on_the_results": {"notes": ["Of the sites that DFT relaxed, the cheapest is P2.", "Relaxing moves the nearest atoms: 4 Zn by 0.06 to 0.41 Å inwards.", "The crystal's gap in r²SCAN is 0.43 eV, and the vacancy leaves 1.0 electrons in it, about 0.3 eV above the valence band.", "A learned potential (PET-OMat) gave DFT its first guess, and found no other low minimum by pushing the atoms around this vacancy. From the undistorted crystal, DFT reached the same energy. A further site was relaxed only with that potential, which puts P1 higher, though it can misrank them.", "The remaining notes are on the crystal's structure and ground state.", "In r²SCAN, a gap as narrow as this crystal's is often half the real one, or less."]}, "run_times": {"this_property": ["The learned potential PET-OMat, relaxations of a supercell with a vacancy (111 atoms, 2 defect positions): 38 s on 16 vCPUs (Intel Xeon).", "r²SCAN relaxation in a fixed cell, 5 runs (9 k-points): from 1.7 min (112 atoms, 5 steps) to 4.2 min (111 atoms, spin-polarised, 4 steps) on 16 vCPUs (AMD EPYC), summing to 15 min.", "r²SCAN single point, 7 runs: from 21 s (16 atoms, 168 k-points) to 7.5 min (111 atoms, 24 k-points, spin-polarised) on 16 vCPUs (AMD EPYC), summing to 23 min.", "r²SCAN single point (16 atoms, 63 k-points): 20 s on 4 vCPUs (AMD EPYC).", "Together these used 10 vCPU-hours.", "Its runs, timed or not, include those on the perfect crystal, but not any shared ones behind its element's energy."]}}